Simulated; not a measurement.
{"title": "A matched pair for the selective deposition of Co: CoCp(CO)₂, with no inhibitor, on Cu(111) and on Al₂O₃", "precursor": "CoCp(CO)₂ [dicarbonyl(cyclopentadienyl)cobalt]", "co-reactant": "H₂ [hydrogen]", "series": ["Selective deposition: each precursor, with no inhibitor, on two surfaces. The first is bare Cu(111), and the second is amorphous Al₂O₃ with 7.2 OH per nm²", "Selective deposition: CoCp(CO)₂ [dicarbonyl(cyclopentadienyl)cobalt], with no inhibitor, on two surfaces. The first is bare Cu(111), and the second is each member in turn"], "method": "Plane-wave PAW DFT, on periodic slabs. Learned potentials quenched any glass and proposed the poses and paths, and r²SCAN+rVV10 refined the lowest, so it gives the structures, bond lengths and charges. The other functionals' energies are single points on those structures, with hybrids only where the slab has a gap. A lower pose or path may exist, and only a few sorts of first reaction were searched.", "known_errors": "Such calculations failed our test of whether they predict a measured selectivity. A kinetic rule, which we fixed beforehand, turned their energies into a call of growth on one surface, on the other, or with no selectivity. It was right for 22 of 50 published cases (44%), where always saying “no selectivity” is right for 25. Of the 25 selective cases it got 6 and had 3 backwards, and it called 9 of the other 25 selective. Where all the functionals agreed it was right for 19 of 38. On 24 further cases it got 11, as does that same guess. This tests the slabs, the energies and that rule together, and says nothing of any one energy's accuracy. The simpler comparisons of rates that are given here weren't tested themselves, and neither they nor the methods' agreement should be read as a forecast of whether or where a film grows. Each surface is one small, ideal patch, which is taken to stay as it is. A rate is that of the most reactive site that was found, however scarce, so a face with few such sites can seem as reactive as one with many. Steps, grain boundaries, dirt, later reactions, the precursor's decomposition in the gas and the growth of nuclei are left out, so a ratio of first steps' rates isn't a film's selectivity. This method's transition states missed our check against measurements: r²SCAN+rVV10 put 18 of 19, mostly of small molecules on silicon and metals, lower against the gas than experiments do, and was off by 0.38 eV on average (76% of their mean size, or 3.7 decades in a rate at 250 °C), and rev-vdW-DF2 by 0.30 eV (59%). A second check judged r²SCAN+rVV10's mean errors by pass marks that we fixed beforehand. Its measurements are mostly of small molecules, and its desorptions mostly of weakly bound ones, near 200 K. The 55 free-energy barriers to desorption from metals were 22% off, mostly too high, which passes, but is no better than guessing one value for all (rev-vdW-DF2 was 30% off, mostly too low, and misses). Without Au and Ag r²SCAN+rVV10's error is 32%, which would miss. The 31 on bare oxides and graphite were 18% off, which passes (rev-vdW-DF2 was 29% off, and misses). The 20 prefactors of desorption were 1.5 decades off, mostly too high, which only just passes, but is no better than guessing one value for all. The 16 free-energy barriers to a first reaction on metals were 26% off, mostly too low, which misses (rev-vdW-DF2 was 26% off, mostly too low, and misses). The 14 free-energy barriers to a layer's decomposition on metals were 51% off, mostly too high, which misses, and is no better than guessing one value for all (rev-vdW-DF2 was 50% off, and misses). The worst was four times too high, in a perfect layer that left its fragments no free site, and 3 more layers gave no value. The 10 chances that a precursor reacts at a collision were 4.2 decades off, too high in 8, which misses, and is no better than guessing one value for all (rev-vdW-DF2 was 4.0 decades off, too high in 8, and misses). About half of those references are our estimates from the dose that saturates a face, whereas the calculation is for its best site. The 12 chances that H₂ or CH₄ reacts at a collision with a metal were 1.6 decades off, too high in 12, which passes (rev-vdW-DF2 was 1.0 decades off, too high in 10, and passes). The 43 full layers' densities were 27% off, which misses. On metals the outcome was right for 42 of 43 molecules that react on heating, and 18 of 27 that leave whole, which misses. Another 5 of its slowest cases hadn't ended. No rate was checked for a precursor of Mo, Ru or Hf, on a native oxide, or for any precursor on a layer. The Al₂O₃ slab isn't in its lowest form. The values here count from the slab as it was prepared, unless they say otherwise.", "definitions": "Energies are electronic ones, in eV, with no zero-point term. A binding energy, a top and a reaction energy count from the surface and the molecule apart, and are negative where they lie lower. A reaction's top is its highest saddle, or what stands in for one, and its products may lie higher still. Its barrier is that top above the whole molecule's bound state, as it's given. No barrier was searched between that state and the gas or a path's start, so the desorption barrier is taken as the binding's size. A reaction's values are those of the site where its path was followed, and its product may lie lower at another. A table of the fastest reaction's rates takes each method's own fastest at each temperature. A star marks what is bound to the surface, and ·H a molecule or ligand that has taken up a hydrogen.", "rates": {"about": "Rates are by transition-state theory, from each named method's energies on r²SCAN+rVV10's structures, with a value for each temperature. The spread is the range of the methods' logarithms. rev-vdW-DF2 and optB88-vdW are close kin, so their agreement shows little. Gases are ideal, with their translation, rigid rotation, symmetry number and spin. Calculated vibrations are r²SCAN+rVV10's harmonic ones, of the whole molecule and of the surface's light atoms that it engages. A small imaginary one counts as real, and any under 50 cm⁻¹ is raised to that. Estimated vibrations come from a rule of ours, which turns a gas's rigid motions into soft vibrations and is fitted to calculated ones, so their prefactors are only typical ones. On 919 calculated states, most of them outside that fit, it misses the free energy's thermal part by 12% on average (about 13-fold in a rate at 280 °C), and by far more with bulky ligands, so it's shifted to match a like calculated state where there is one. Where H₂ meets a precursor's fragment, the estimate for a top or an added product is instead the median of the like calculated ones, which misses those by 7% on average. Every site is taken to cover 0.2 nm², to match the calculated one, to ignore its neighbours and to trap each molecule that strikes it while it's empty. Desorption follows from that by detailed balance. “At once” marks a constant over kT/h, about 10¹³ s⁻¹, where this theory fails and no spread is given. A reaction's rate is how fast an unreacted site is converted for good, if that were its only reaction. A product can fall back until its by-product leaves, or until a further step uses it up, which is assumed to take a second. Only the time that a site spends unreacted is counted, so a rate can exceed that step's. An H atom that splits off an arriving molecule on a metal is assumed not to return. The rate includes the wait for a molecule, so it can't exceed the collisions, and methods that all reach that limit may still differ on the barrier. Tunnelling, other conformers and a weakly bound molecule's free gliding are left out, so the spread isn't the whole error. These are single steps on an ideal face, and not rates of growth.", "celsius": [150, 250, 350], "pressures_Pa": {"precursor": 10, "co-reactant": 100}}, "surfaces": {"Cu(111)": {"is": "bare Cu(111)", "work_function_eV": {"r²SCAN+rVV10": 4.93}}, "Al₂O₃": {"is": "amorphous Al₂O₃ with 7.2 OH per nm²", "note": "This is one patch of 1.1 nm² of one glass, whose sites differ from each other and from other patches'.", "slab's_band_edges_from_the_vacuum_eV": {"r²SCAN+rVV10": {"highest_filled": -6.72, "lowest_empty": -2.14}, "HSE06-D3(BJ)": {"highest_filled": -7.6, "lowest_empty": -1.92}}}}, "precursor_on_the_clean_surfaces": {"Al₂O₃": {"cell": "1.11 nm², 111 atoms before the gas, 1×1 k-points and 540 eV", "doubts": ["Some of these results are doubtful; see the notes after them."], "whole_molecule": {"held_by": "1 bond between its O and the face's Al", "shortest_distances_Å": {"its O to the face's Al": 2.3}, "bader_charge_of_the_bound_molecule_e": 0.02, "binding_energy_eV": {"r²SCAN+rVV10": -0.93, "rev-vdW-DF2": -0.77, "optB88-vdW": -0.97, "HSE06-D3(BJ)": -0.94, "ωB97M-V": -0.89, "spread": "0.20 eV (22%)"}, "vibrations": "calculated", "desorption": {"log10_prefactor_per_second_at_250_C": 18.0, "log10_rate_constant_per_second": {"r²SCAN+rVV10": [8.4, 10.3, 11.5], "rev-vdW-DF2": [10.3, 11.8, 12.8], "optB88-vdW": [8.0, 9.9, 11.2], "HSE06-D3(BJ)": [8.3, 10.2, 11.5], "ωB97M-V": [8.8, 10.6, 11.8], "spread": [2.3, 1.9, 1.6]}}}, "fastest_reaction_by_r²SCAN+rVV10_at_250_C": {"equation": "O–H* + CoCp(CO)₂ → O–Co(CO)₂* + CpH", "sort": "exchange of its C₅H₅ with the face's O–H", "lengths_at_its_top_Å": {"O–H, parting": 1.29, "H–C, forming": 1.35, "Co–O, forming": 3.12}, "top_eV": {"r²SCAN+rVV10": 0.62, "rev-vdW-DF2": 0.7, "optB88-vdW": 0.34, "HSE06-D3(BJ)": 0.7, "ωB97M-V": 0.88, "spread": "0.54 eV (87%)"}, "reaction_energy_with_the_by_product_in_the_gas_eV": {"r²SCAN+rVV10": 0.28, "rev-vdW-DF2": 0.29, "optB88-vdW": 0.05, "HSE06-D3(BJ)": 0.16, "ωB97M-V": 0.16, "spread": "0.24 eV (86%)"}, "desorption_barrier_of_the_by_product_eV": {"r²SCAN+rVV10": 0.55, "rev-vdW-DF2": 0.34, "optB88-vdW": 0.47, "HSE06-D3(BJ)": 0.24, "ωB97M-V": 0.3, "spread": "0.31 eV (56%)"}, "vibrations": "calculated", "log10_prefactor_per_second_at_250_C": 12.9}, "other_reactions": [{"equation": "CoCp(CO)₂ → Co(C₅H₅)(CO)* + CO", "r²SCAN+rVV10": {"top_eV": 0.69, "reaction_energy_with_the_by_product_in_the_gas_eV": 0.74}}, {"equation": "CoCp(CO)₂ → Co(CO)₂* + C₅H₅*", "doubts": ["Some of these results are doubtful; see the notes after them."], "r²SCAN+rVV10": {"top_eV": 1.3, "reaction_energy_eV": 1.29}, "notes_on_the_results": {"doubts": ["At 250 °C its product mostly falls back.", "A stretch of its way has no located saddle, and a higher one may lie there.", "Its product is only a shoulder just past the saddle, and no settled form of it was found.", "One of its bonds parts where no saddle was located, so its saddle is that of another stage."]}}], "notes_on_the_results": {"doubts": ["One of the face's protons moved to, or well towards, another atom under the bound molecule. The binding includes that, and no barrier to it was searched for."]}}}, "co_reactant_on_the_clean_surface": {"Cu(111)": {"cell": "0.88 nm², 64 atoms before the gas, 4×4 k-points and 510 eV", "whole_molecule": {"held_by": "no bond or hydrogen bond, going by distances", "shortest_distances_Å": {"its H to the face's Cu": 2.99}, "bader_charge_of_the_bound_molecule_e": -0.01, "binding_energy_eV": {"r²SCAN+rVV10": -0.04, "rev-vdW-DF2": -0.04, "optB88-vdW": -0.06, "spread": "0.02 eV"}, "vibrations": "calculated", "desorption": {"log10_prefactor_per_second_at_250_C": 11.4, "log10_rate_constant_per_second": {"r²SCAN+rVV10": [11.9, 11.8, 11.7], "rev-vdW-DF2": [12.0, 11.9, 11.8], "optB88-vdW": [11.8, 11.7, 11.6], "spread": [0.2, 0.2, 0.2]}}}, "fastest_reaction_by_r²SCAN+rVV10_at_250_C": {"equation": "H₂ → H* + H*", "doubts": ["Some of these results are doubtful; see the notes after them."], "sort": "scission of its H–H bond", "lengths_at_its_top_Å": {"H–H, parting": 0.91}, "bader_charge_of_the_gas's_atoms_at_its_end_e": -0.6, "barrier_eV": {"r²SCAN+rVV10": 0.37, "rev-vdW-DF2": 0.57, "optB88-vdW": 0.68, "spread": "0.31 eV (84%)"}, "top_eV": {"r²SCAN+rVV10": 0.33, "rev-vdW-DF2": 0.53, "optB88-vdW": 0.62, "spread": "0.29 eV (88%)"}, "reaction_energy_eV": {"r²SCAN+rVV10": -0.73, "rev-vdW-DF2": -0.38, "optB88-vdW": -0.28, "spread": "0.45 eV (62%)"}, "vibrations": "calculated", "log10_prefactor_per_second_at_250_C": 9.6, "notes_on_the_results": {"doubts": ["By r²SCAN+rVV10 at 250 °C its H could return within a second, so its rate holds only if that H is carried off.", "Its reaction energy is that of a lower form of the product, to which no way was calculated."]}}, "log10_rate_of_the_fastest_reaction_per_site_per_second": {"r²SCAN+rVV10": [0.7, 1.4, 1.8], "rev-vdW-DF2": [-1.7, -0.6, 0.2], "optB88-vdW": [-2.8, -1.5, -0.6], "spread": [3.5, 2.9, 2.4]}}}, "comparison": {"about": "These are calculated steps on ideal slabs, and no forecast of whether or where a film grows, even where the methods agree. A rule that we built on such steps called 22 of 50 published cases of selective deposition rightly (44%), where always saying “no selectivity” gets 25. What follows comes from the same states as the rates above. The precursor's uptake is how often an empty site gains it for at least a second. Where the bound molecule stays that long, every collision is assumed to count, less any that a calculated saddle before that state turns back. Otherwise it's the collisions times the chance of its likeliest reaction that leaves its central atom there. It has a range where a product can fall back or carry that atom off, or where the whole molecule, if it ignored its neighbours, would fill most sites but leaves within a second, as the further step that uses that state up takes a second or no time. Where r²SCAN+rVV10 has a by-product leave within that second, its calculated exit is the further step, and gives no range.", "log10_of_the_precursor's_uptake_on_Cu(111)_over_that_on_Al₂O₃": {"r²SCAN+rVV10": [12.0, "8.2 to 10.8", "7.0 to 9.9"], "rev-vdW-DF2": ["7.9 to 13.1", "4.1 to 11.5", "3.6 to 10.1"], "optB88-vdW": ["3.9 to 8.8", "0.8 to 8.1", "0.2 to 7.4"], "spread": [8.1, 7.4, 6.8]}, "at_250_C": "By r²SCAN+rVV10, on Cu(111) the precursor is taken up by reacting (CoCp(CO)₂ → C₇H₄CoO₂* + H*, by C–H scission), at about 10^2 s⁻¹, or at about 10^4 s⁻¹ if the product of another path (CoCp(CO)₂ → Co(C₅H₅)(CO)* + CO*), which can fall back, is used up at once. On Cu(111) that holds only if the H that it loses doesn't return. On Al₂O₃ the precursor is taken up by reacting (O–H* + CoCp(CO)₂ → O–Co(CO)₂* + CpH), at about 10^-7 s⁻¹. Its calculated uptake is at least tenfold faster on Cu(111) by r²SCAN+rVV10 and rev-vdW-DF2, but left undecided between the two by optB88-vdW."}, "run_times": {"about": "Measured hours of all the calculations that this pair draws on, most of which other records share. A card is a GPU.", "programs": ["dft", "dft", "PET-MAD-S 1.6.0", "dft-python", "simple-dftd3 1.7"], "r²SCAN+rVV10": {"core_hours": 1516.51}, "rev-vdW-DF2": {"core_hours": 46.37}, "optB88-vdW": {"core_hours": 63.06}, "HSE06-D3(BJ)": {"core_hours": 50.26, "card_hours": 0.01}, "ωB97M-V": {"core_hours": 205.79, "card_hours": 0.01}, "searches, and other runs": {"core_hours": 373.09, "card_hours": 0.18}}}